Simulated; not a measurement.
{"formula": "ScAlSe3", "space_group": "Ama2", "property": "electronic permittivity and Born charges", "method": {"name": "HSE06 perturbation theory, with the ions held, on the structure from r²SCAN+rVV10", "program": "dft", "known_error": "In our tests of HSE06 on 19 crystals without moments, the electronic permittivity was typically 2% from the measured one, and at worst 35% too low."}, "notes": ["The indices and the reflectance, at normal incidence, hold well below the gap and above the vibrations, and the polarisability is by Clausius and Mossotti's relation. A single permittivity is a mean over directions, and the single index and the reflectance follow from the mean electronic permittivity. The principal indices are listed lowest first, and the birefringence is their spread.", "Tensors have x along a and y in the plane of a and b, and a Born tensor is that of the atom at its site's listed position, with a row for each direction of the field. An element's sites are numbered in the structure's order.", "The structure's stability wasn't tested in HSE06.", "The remaining notes are on the crystal's structure and ground state.", "The gap in r²SCAN+rVV10 is typically 20 to 30% too narrow, by our tests."], "caution": "The crystal's structure or ground state is in some doubt; see the notes after the results.", "structure": {"cell": {"a": 3.863, "b": 21.444, "c": 6.375}, "sites": [["Sc", "4b", 0.25, 0.1714, 0], ["Al", "4b", 0.25, 0.3751, 0.0724], ["Se", "4b", 0.25, 0.0747, 0.7225], ["Se", "4b", 0.25, 0.2754, 0.2504], ["Se", "4b", 0.25, 0.3865, 0.7064]], "relaxed_in": "r²SCAN+rVV10", "starting_structure": "a calculated one from the Alexandria database"}, "values": {"electronic_permittivity": 5.6, "refractive_index": 2.37, "principal_refractive_indices": [2.105, 2.488, 2.488], "birefringence": 0.384, "reflectance_below_the_gap": 0.165, "electronic_polarisability_Å3_per_formula_unit": 19.1, "electronic_permittivity_tensor": [[6.19, 0, 0], [0, 4.43, 0], [0, 0, 6.19]], "born_charges_e": [{"site": "Sc", "mean": 3.36, "tensor": [[4.17, 0, 0], [0, 2.18, 0.61], [0, 0.18, 3.75]]}, {"site": "Al", "mean": 2.39, "tensor": [[2.65, 0, 0], [0, 1.35, 0.16], [0, -0.22, 3.18]]}, {"site": "Se1", "mean": -1.66, "tensor": [[-2.3, 0, 0], [0, -0.91, -0.24], [0, -0.33, -1.76]]}, {"site": "Se2", "mean": -2.05, "tensor": [[-2.03, 0, 0], [0, -1.83, -0.35], [0, -0.67, -2.3]]}, {"site": "Se3", "mean": -2.05, "tensor": [[-2.49, 0, 0], [0, -0.78, -0.36], [0, -0.62, -2.88]]}]}, "ground_state": {"method": "r²SCAN+rVV10", "program": "dft", "energy_above_hull_meV_per_atom": 25, "magnetic_order": "none"}, "notes_on_the_results": {"notes": ["Light that passes straight through the layers has indices of 2.488 and 2.488, which differ by 0.000.", "The remaining notes are on the crystal's structure and ground state.", "In a separate calculation of its elastic constants at 0 K, a strain lowered the structure's energy, so it came out mechanically unstable. These values are for it undistorted.", "The crystal lies 25 meV per atom above another structure of this formula, one built by analogy with a form of ScGaSe₃, in space group Pnma."]}, "run_times": {"this_property": ["HSE06 single point (10 atoms, 18 k-points): 18 s on 16 vCPUs (AMD EPYC).", "HSE06 DFPT permittivity and Born charges with their ground state (10 atoms, 18 k-points, further k-points of its own for the field's response): 3.2 min on 16 vCPUs (AMD EPYC).", "Together these used 57 vCPU-minutes."]}}